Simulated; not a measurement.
{"material": "amorphous Hf₅₄Si₂₉La₁₇ oxide", "family": "amorphous high-κ oxides", "design": {"base": "Hf", "second": "La", "second_percent": 17, "third": "Si", "third_percent": 29, "fourth": null, "fourth_percent": 0, "nitrogen": 0}, "nominal_atomic_percent": {"Hf": 18.52, "La": 5.83, "O": 65.69, "Si": 9.95}, "method": "One cell of this glass, which learned potentials quenched from the melt and DFT then relaxed. One cell's values scatter about the glass's. Springs kept the hot anions from pairing. So fast a quench leaves more disorder than a real glass has, and the composition may really crystallise or unmix. VASP then calculated the cells in r²SCAN+rVV10 at one k-point, without spin. A cell counts as relaxed if no force is over 0.15 eV/Å. A learned potential proposes how the ions follow a strain or a field, and directions in which it slides are pinned. That can leave one cell's modulus a fifth too high. The moduli are Voigt's averages, an upper bound. Neighbours are counted within 1.32 times the cation's usual distance to its three nearest anions, and their means are over the cations. The mean bond length averages each kind of bond's median. The formation energy is from the elements' crystals and molecules, whose runs had their own cutoff and k-meshes, with no correction. The electrons' responses are plain r²SCAN's. The spectrum is of independent electrons on a finer mesh, with the empty bands raised by HSE06's shift. Tauc's line is fitted where α is 30,000 to 200,000 per cm, and no gap is given where it ends well below the cells' lowest transitions. The index is at 633 nm, from ε∞ in a finite field, with that spectrum's dispersion.", "check_against_measurements": {"summary": "Against measurements on dense films and bulk glasses of oxides and oxynitrides, this method's mean error, and its root-mean-square error in a change, were: density 1% low and 5% (45 cases); Young's modulus 18% low and 21% (29 cases); index 1% high and 3% (34 cases); dielectric constant κ 3% low and 37% (76 cases); Tauc gap 13% low and 23% (31 cases, and 1 with no value). Over amorphous materials of all sorts, they were 1% high and 2% for 50 bond lengths, and 1% high and 13% for 53 coordination numbers. No formation energy or thermal conductivity was compared.", "properties": {"density": {"bar": "met", "least_change_taken_as_resolved": "12%"}, "Young's modulus": {"bar": "missed, with an error in a change of 21% (23% among films), against a bar of 11% and 64% for predicting no change", "least_change_taken_as_resolved": "26%"}, "refractive index": {"bar": "missed, with an error in a change of 4.1% among films, against a bar of 3.5% and 19% for predicting no change", "least_change_taken_as_resolved": "7%"}, "dielectric constant κ": {"bar": "missed, with an error in a change of 37% (45% among films), against a bar of 15% and 90% for predicting no change", "least_change_taken_as_resolved": "57%"}, "Tauc gap": {"bar": "missed, with an error in a change of 23%, against a bar of 9% and 39% for predicting no change", "least_change_taken_as_resolved": "26%"}, "mean bond length": {"bar": "missed, with an error in a change of 2.7% among films, against a bar of 2% and 22% for predicting no change", "least_change_taken_as_resolved": "4%"}, "mean coordination number": {"bar": "missed, with an error in a change of 13% (15% among films), against a bar of 10% and 69% for predicting no change", "least_change_taken_as_resolved": "17%"}}}, "atoms_in_the_cell": {"Hf": 19, "La": 6, "O": 67, "Si": 10}, "density_g_per_cm3": 6.766, "youngs_modulus_gpa": 100.267, "mean_coordination": 5.657, "mean_bond_length_angstrom": 2.095, "formation_energy_ev_per_atom": -3.54, "static_dielectric_constant": 14.903, "refractive_index": 1.907, "tauc_gap_ev": 6.006, "bulk_modulus_gpa": 85.935, "shear_modulus_gpa": 38.401, "electronic_dielectric_constant": 3.551, "hse06_gap_between_levels_at_gamma_ev": 5.474, "failures": [], "structure_from_the_learned_potential": {"cubic_cell_side_angstrom": 11.133, "positions_angstrom": {"Hf": [[7.787, 3.676, 5.325], [7.041, 5.989, 8.135], [7.938, 10.098, 4.881], [5.365, 5.677, 5.205], [9.814, 7.184, 10.148], [2.103, 5.53, 5.983], [2.54, 9.024, 4.95], [4.126, 7.677, 7.659], [5.888, 2.759, 7.882], [10.172, 3.322, 2.554], [10.185, 7.731, 6.663], [3.788, 2.618, 4.686], [7.803, 3.571, 10.853], [4.672, 10.997, 7.143], [7.329, 9.381, 8.154], [1.62, 1.993, 7.622], [10.55, 4.565, 7.521], [0.388, 0.631, 4.814], [1.476, 9.731, 8.025]], "La": [[6.519, 2.303, 2.449], [3.824, 1.201, 10.443], [10.727, 8.306, 2.411], [2.238, 7.908, 10.98], [9.284, 1.217, 7.469], [0.806, 3.722, 10.6]], "O": [[2.865, 0.323, 8.187], [0.272, 6.13, 6.548], [9.515, 7.566, 4.595], [4.172, 9.993, 11.078], [1.685, 1.144, 0.37], [4.907, 6.411, 3.429], [3.417, 7.18, 5.694], [0.859, 4.068, 1.804], [9.168, 8.717, 0.443], [5.836, 3.543, 4.352], [3.219, 5.749, 7.76], [7.467, 5.711, 4.663], [10.551, 5.346, 9.404], [3.216, 9.447, 6.871], [7.937, 7.05, 2.444], [2.321, 2.61, 9.348], [0.734, 9.844, 1.261], [2.076, 1.707, 5.489], [9.552, 3.03, 0.735], [4.706, 9.892, 2.52], [8.482, 2.854, 3.64], [8.565, 5.803, 0.065], [6.343, 4.54, 6.718], [3.772, 4.466, 5.503], [2.768, 5.869, 1.87], [2.481, 8.097, 8.795], [9.687, 5.304, 2.54], [4.205, 10.41, 4.981], [8.435, 10.61, 9.234], [7.304, 4.18, 9.015], [1.347, 3.904, 6.915], [7.277, 4.452, 1.634], [0.05, 1.844, 3.377], [1.294, 10.125, 9.97], [5.525, 0.954, 8.699], [6.211, 2.514, 0.186], [6.602, 9.113, 0.932], [6.589, 0.092, 3.839], [9.601, 3.444, 6.169], [8.688, 9.712, 2.791], [8.441, 1.88, 9.802], [10.92, 2.661, 8.439], [4.438, 1.261, 3.272], [5.09, 6.36, 9.195], [7.386, 2.178, 6.618], [10.411, 0.397, 10.769], [7.824, 7.644, 9.069], [1.474, 5.298, 4.085], [4.634, 1.869, 6.465], [10.686, 8.256, 8.587], [5.315, 9.28, 8.307], [4.568, 3.771, 9.0], [9.559, 0.176, 5.209], [7.016, 8.337, 4.527], [8.044, 0.064, 0.714], [0.436, 0.322, 7.103], [4.358, 7.732, 1.199], [5.901, 7.018, 6.739], [6.686, 10.59, 6.518], [1.188, 10.177, 4.044], [3.127, 3.497, 3.004], [2.721, 5.374, 10.304], [0.131, 7.137, 0.365], [8.691, 9.125, 6.682], [2.682, 8.025, 3.212], [8.93, 6.04, 7.26], [0.849, 8.723, 6.214]], "Si": [[0.753, 10.995, 0.123], [8.102, 9.626, 1.269], [8.834, 0.471, 10.489], [2.057, 4.647, 2.721], [5.005, 10.935, 3.679], [3.739, 6.989, 2.536], [8.0, 7.153, 4.092], [3.855, 5.212, 9.182], [8.353, 5.665, 1.688], [5.009, 9.251, 1.071]]}}, "structure_relaxed_by_dft": {"cubic_cell_side_angstrom": 11.103, "positions_angstrom": {"Hf": [[7.723, 3.677, 5.318], [7.027, 5.982, 8.131], [7.929, 10.068, 4.877], [5.31, 5.742, 5.241], [9.782, 7.172, 10.113], [2.108, 5.509, 5.97], [2.557, 8.999, 4.912], [4.127, 7.68, 7.661], [5.871, 2.76, 7.889], [10.134, 3.34, 2.555], [10.157, 7.699, 6.629], [3.822, 2.602, 4.651], [7.762, 3.567, 10.818], [4.649, 10.978, 7.129], [7.302, 9.359, 8.131], [1.637, 1.971, 7.588], [10.521, 4.536, 7.477], [0.41, 0.628, 4.792], [1.455, 9.68, 7.987]], "La": [[6.548, 2.257, 2.436], [3.849, 1.236, 10.432], [10.712, 8.25, 2.414], [2.214, 7.927, 10.968], [9.252, 1.196, 7.43], [0.805, 3.719, 10.546]], "O": [[2.855, 0.304, 8.173], [0.272, 6.103, 6.516], [9.457, 7.554, 4.576], [4.147, 9.995, 11.091], [1.692, 1.151, 0.366], [4.92, 6.353, 3.399], [3.478, 7.146, 5.679], [0.832, 4.073, 1.782], [9.149, 8.691, 0.439], [5.825, 3.429, 4.357], [3.268, 5.718, 7.724], [7.408, 5.705, 4.669], [10.495, 5.328, 9.357], [3.207, 9.412, 6.839], [7.856, 7.044, 2.428], [2.334, 2.627, 9.303], [0.765, 9.799, 1.25], [2.086, 1.7, 5.47], [9.484, 3.011, 0.754], [4.709, 9.784, 2.563], [8.456, 2.874, 3.636], [8.522, 5.803, 0.048], [6.27, 4.55, 6.708], [3.76, 4.455, 5.448], [2.777, 5.814, 1.844], [2.475, 8.067, 8.771], [9.639, 5.329, 2.523], [4.19, 10.424, 4.979], [8.417, 10.573, 9.221], [7.3, 4.166, 8.972], [1.358, 3.894, 6.897], [7.225, 4.443, 1.614], [0.053, 1.873, 3.384], [1.265, 10.104, 9.922], [5.526, 0.946, 8.687], [6.176, 2.484, 0.171], [6.59, 9.097, 0.917], [6.579, 0.085, 3.834], [9.555, 3.422, 6.143], [8.669, 9.669, 2.8], [8.418, 1.886, 9.766], [10.901, 2.639, 8.394], [4.432, 1.24, 3.196], [5.094, 6.366, 9.199], [7.351, 2.184, 6.627], [10.384, 0.405, 10.768], [7.829, 7.629, 9.055], [1.453, 5.29, 4.071], [4.582, 1.89, 6.494], [10.668, 8.245, 8.545], [5.292, 9.277, 8.307], [4.586, 3.769, 9.059], [9.541, 0.18, 5.181], [6.955, 8.323, 4.535], [8.025, 0.078, 0.733], [0.446, 0.297, 7.047], [4.353, 7.687, 1.171], [5.927, 7.059, 6.758], [6.675, 10.576, 6.51], [1.199, 10.137, 4.014], [3.081, 3.453, 3.003], [2.691, 5.389, 10.266], [0.13, 7.105, 0.366], [8.685, 9.122, 6.672], [2.677, 7.955, 3.199], [8.9, 6.029, 7.214], [0.862, 8.659, 6.159]], "Si": [[0.762, 10.968, 0.124], [8.089, 9.599, 1.273], [8.811, 0.481, 10.467], [2.037, 4.624, 2.709], [4.996, 10.9, 3.66], [3.748, 6.931, 2.509], [7.936, 7.14, 4.075], [3.861, 5.21, 9.183], [8.292, 5.665, 1.67], [4.998, 9.21, 1.079]]}}, "run_times": ["melt and quench on the learned potential PET-MAD-S 1.6 (with VASP's single points, to correct its pressure), 6 runs (99 to 102 atoms): 6,871 to 7,518 s each on 4 vCPUs (AMD EPYC).", "r²SCAN+rVV10 relaxation in VASP, 6 runs (99 to 102 atoms): 841 to 6,622 s each on 16 vCPUs (AMD EPYC, Intel Xeon).", "r²SCAN response to a field in VASP, 4 runs (99 to 102 atoms): 2,326 to 4,687 s each on 16 vCPUs (AMD EPYC).", "a step, with no result: 6,052 s on 16 vCPUs (AMD EPYC).", "r²SCAN+rVV10 force constants in VASP, 4 runs (99 to 102 atoms): 972 to 1,205 s each on 16 vCPUs (AMD EPYC, Intel Xeon).", "r²SCAN+rVV10 elastic constants in VASP, 6 runs (99 to 102 atoms): 1,638 to 4,924 s each on 16 vCPUs (AMD EPYC).", "HSE06 levels in VASP, 4 runs (99 to 102 atoms): 317 to 794 s each on 16 vCPUs (AMD EPYC, Intel Xeon).", "r²SCAN optical spectrum in VASP, 4 runs (99 to 102 atoms): 890 to 2,234 s each on 16 vCPUs (AMD EPYC)."]}